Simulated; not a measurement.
{"formula": "SrCaGa3", "space_group": "Cmcm", "property": "plasma frequency and Fermi velocity", "method": {"name": "r²SCAN", "program": "The DFT code and BoltzTraP2 26.3.1", "known_error": "In our tests on 28 metals, its plasma frequencies missed the measured ones by 13% in the median and were mostly too high, most of all in the magnets Fe and FeSn, at 1.7 and 2.6 times the measured."}, "notes": ["BoltzTraP2 interpolated the bands from 975 irreducible k-points. The sums over the Fermi surface are at 300 K, without spin–orbit coupling. The plasma frequency is Drude's, unscreened. All electrons are taken to have one mean free path λ, which isn't calculated. Correlations that make electrons heavier are left out."], "structure": {"cell": {"a": 4.669, "b": 25.992, "c": 4.288}, "sites": [["Sr", "4c", 0, 0.0722, 0.25], ["Ca", "4c", 0, 0.7962, 0.25], ["Ga", "4c", 0, 0.3795, 0.25], ["Ga", "4c", 0, 0.4761, 0.25], ["Ga", "4c", 0, 0.6717, 0.25]], "relaxed_in": "r²SCAN", "starting_structure": "a calculated one from the Alexandria database"}, "values": {"plasma_frequency_eV": 3.16, "rms_fermi_velocity_1e5_m_per_s": 4.66, "resistivity_times_mean_free_path_1e-16_ohm_m2": 23.7, "lowest_plasma_frequency_eV": 2.11, "highest_plasma_frequency_eV": 3.97, "resistivity_times_mean_free_path_along_best_axis_1e-16_ohm_m2": 15.4, "resistivity_times_mean_free_path_along_worst_axis_1e-16_ohm_m2": 48.9}, "ground_state": {"method": "r²SCAN", "program": "dft", "energy_above_hull_meV_per_atom": 11, "magnetic_order": "none"}, "notes_on_the_results": {"notes": ["The plasma frequency is 3.97 eV along c, 3.12 along a and 2.11 along b, with a root mean square of 3.16. On their own k-mesh, these sums have 0.46 states per eV and atom at the Fermi level.", "The resistivity times λ is 15.4 × 10⁻¹⁶ Ω m² along c, 24.4 along a and 48.9 along b, with a harmonic mean of 23.7."]}, "run_times": {"this_property": ["r²SCAN single point with band energies, 7 runs (10 atoms, 168 k-points): from 10 s (bands at 65 k-points) to 47 s (bands at 975 k-points) on 16 vCPUs (AMD EPYC), summing to 2.8 min.", "BoltzTraP2, band interpolation and Boltzmann transport, 4 runs (10 atoms, 7 bands): from 4 s (154 irreducible k-points) to 8 s (975 irreducible k-points) on 4 vCPUs (AMD EPYC), summing to 23 s.", "Together these used 46 vCPU-minutes."]}}